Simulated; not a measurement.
{"formula": "SrNiSi", "space_group": "P2_1/c", "property": "band gap", "method": {"name": "HSE06, without phonons or spin–orbit coupling", "program": "dft", "known_error": "In our tests HSE06 closed several narrow gaps, of up to 0.3 eV, and an optical one of 0.75 eV. A zero can also be false where the real crystal has a lower symmetry."}, "values": {"band_gap_eV": 0.0}, "structure": {"cell": {"a": 6.28, "b": 6.361, "c": 7.441, "beta": 120.48}, "sites": [["Sr", "4e", 0.1873, 0.1336, 0.3843], ["Ni", "4e", 0.3933, 0.6007, 0.3297], ["Si", "4e", 0.3231, 0.6543, 0.5941]], "relaxed_in": "r²SCAN", "starting_structure": "a calculated one from the Alexandria database"}, "ground_state": {"method": "r²SCAN", "program": "dft", "energy_above_hull_meV_per_atom": 0, "band_gap_eV": 0.0, "magnetic_order": "none"}, "run_times": {"this_property": ["HSE06 single point with band energies (12 atoms, 72 k-points, bands at 7 k-points): 34 s on 16 vCPUs (AMD EPYC)."]}}